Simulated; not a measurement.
{"series": "H beside F on the N site of GaN in a stack of Al₂O₃ on GaN(0001), by its depth at interface 1, the Ga face, (0001), of GaN under Al₂O₃", "what_changes": "its depth, and with it the local bonds and strain, which differ from site to site", "about": "These values are gathered from the members' own records, and the series may have further members that aren't given here. A pair of members is compared in the methods that have both. The methods disagree on it if two put it in opposite orders, each by more than any stated margin, and it's otherwise too close to tell if one is within that margin. Signs are counted likewise. A percentage is null where the mean size is within the margin. Agreement between methods doesn't show that they're right.", "quantities": [{"quantity": "the binding energy against the free atoms or radicals, in eV, with the Fermi level at mid-gap in GaN", "methods_and_checks": ["Plane-wave PAW DFT, with waves that fade out about a cutoff of 510 eV and end at 561, the one k-point (¼, ¼, ¼) and 0.01 eV of Gaussian smearing. The meta-GGA r²SCAN and the screened hybrid HSE06 each relaxed all the atoms, at a fixed lattice. The learned potential PET-MAD proposed the forms. Each defect is in its lowest held charge, and a group such as OH is whole unless a note says otherwise. A layer's band edges are calculated apart, in the same functional on a k-mesh, and lined up by the potential at its inner atoms. They are the bulk material's, and lack a thin layer's confinement, though a monolayer's are those of the lone sheet. A crystal's have r²SCAN's shift from spin–orbit coupling, which nothing else has, and a glass's lie in the tails of its bands. Against 10 measured activation energies of H₂'s reaction with dangling bonds and of the H's loss, with zero-point terms, HSE06 was 0.35 eV off on average (16% of their size). That missed our marks, but beat predicting no change between like cases. The others' mean misses were: HISS 0.36 eV (17%), r²SCAN 0.39 eV (18%). At the Si and Ge of a channel, its barriers counted from H₂ in the gas were on average 0.33 eV too low (21%), and its energies to free an H atom 0.48 eV too high (18%). Some of the measured barriers count from H₂ dissolved in the oxide, which could move that first error by 0.1 eV (6%) either way. Those are all in Si, SiGe, SiC or SiO₂, and no other material's, passivant's or step's energy was checked. r²SCAN's anharmonic X–H stretches were on average 2.6% from 12 measured ones, some of them on free surfaces. That failed our check, as it did no better between like cases than predicting no change. Against 10 measured levels of dangling bonds at Si and SiC under SiO₂, HSE06 was 0.58 eV off on average (28% of the gap). That failed our check, as it did no better between like cases than predicting no change. On Si its +1/0 levels were on average 0.31 eV too low (28%), and its 0/−1 levels 0.13 eV too high (12%). On SiC those of a C adatom over a second-layer C, which may not be the measured centre, were 2.01 eV too high (62%). On the hollow site, which was tried afterwards, its +1/0 level was 0.43 eV too low (13%), and its 0/−1 level 0.92 eV too high (28%). Against 46 measured levels of main-group defects in bulk crystals, placed in the middle of such stacks' channels, HSE06 gave a value for 43, and was 0.13 eV off on average (7% of the gap). That missed our marks, but beat predicting no change between like cases. Against 24 measured levels of transition metals placed likewise, HSE06 was 0.18 eV off on average (13% of the gap). That passed our check. Against 9 measured levels in insulators, which are less surely assigned, HSE06 gave a value for 7, and was 0.54 eV off on average (8% of the insulator's calculated gap), mostly too low. That missed our marks, but beat predicting no change between like cases. Against 36 measured valence offsets at insulators, HSE06 was 0.73 eV off on average (36% of their size), mostly too low. That missed our marks, but beat predicting no change between like cases. HSE06's isotropic hyperfine couplings were a median of 22% from 9 measured ones. That missed our marks, but beat predicting no change between like cases. For Al₂O₃ on GaN(0001), the HSE06 barrier for holes from GaN into amorphous Al₂O₃, at its (0001) face, is 0.65 eV (60%) under the median of 5 laboratories' measurements, which span 1.4 eV. For Al₂O₃ on GaN(0001), the HSE06 barrier for holes from GaN into amorphous Al₂O₃, at its (000-1) face, is 0.56 eV (28%) under one laboratory's measurement. For Al₂O₃ on GaN(0001), the HSE06 barrier for electrons from GaN into amorphous Al₂O₃, at its (0001) face, is 0.40 eV (18%) under one laboratory's measurement. On Al₂O₃ on GaN(0001): The disorder of so small a cell leaves a built-in field of about 0.9 V/nm in the film, in HSE06, which shifts its levels with depth. The Al₂O₃ has partly ordered, following the crystal, with its O in five planes, so it is no true glass, though its band edges are taken as the glass's."], "members": [{"member": "at a depth of 0.4 Å (N124, which was bonded to four Ga)", "note": "At mid-gap HSE06 has the charge +2 when bare, and +3 with the passivant. Bare: In HSE06 these atoms have left their sites in the clean stack, by up to 2.5 Å: in charge 0, −1 and −2, F286. The energies and levels of such a charge include that rearrangement. With the passivant: In HSE06 these atoms have left their sites in the clean stack, by up to 2.3 Å: in charge 0 and −1, F286. The energies and levels of such a charge include that rearrangement.", "HSE06": 2.43, "HISS": 2.43, "r²SCAN": 2.29}, {"member": "at a depth of 4.7 Å (N93, which was bonded to four Ga)", "note": "At mid-gap HSE06 has the charge +2 when bare, and +1 with the passivant.", "HSE06": 1.51, "HISS": 1.57, "r²SCAN": 1.77}, {"member": "at a depth of 6.2 Å (N64, which was bonded to four Ga)", "note": "At mid-gap HSE06 has the charge +2 when bare, and +1 with the passivant.", "HSE06": 1.38, "HISS": 1.45, "r²SCAN": 1.64}], "agreement": {"margin": 0.05, "all methods": {"on_each_member's_sign": {"agree": 3, "disagree": 0}, "on_each_pair's_order": {"agree": 3, "disagree": 0}}, "HISS against HSE06": {"on_each_member's_sign": {"agree": 3, "disagree": 0}, "on_each_pair's_order": {"agree": 3, "disagree": 0}, "mean_difference": 0.0433, "mean_absolute_difference_as_percent_of_the_mean_size": 2.4, "mean_absolute_difference_in_changes_between_members_as_percent_of_their_mean_size": 6.7}, "r²SCAN against HSE06": {"on_each_member's_sign": {"agree": 3, "disagree": 0}, "on_each_pair's_order": {"agree": 3, "disagree": 0}, "mean_difference": 0.127, "mean_absolute_difference_as_percent_of_the_mean_size": 12.4, "mean_absolute_difference_in_changes_between_members_as_percent_of_their_mean_size": 38.1}}}, {"quantity": "the energy that passivation takes up, in eV, with atoms exchanged with their elements and the Fermi level at mid-gap in GaN", "methods_and_checks": ["Plane-wave PAW DFT, with waves that fade out about a cutoff of 510 eV and end at 561, the one k-point (¼, ¼, ¼) and 0.01 eV of Gaussian smearing. The meta-GGA r²SCAN and the screened hybrid HSE06 each relaxed all the atoms, at a fixed lattice. The learned potential PET-MAD proposed the forms. Each defect is in its lowest held charge, and a group such as OH is whole unless a note says otherwise. A layer's band edges are calculated apart, in the same functional on a k-mesh, and lined up by the potential at its inner atoms. They are the bulk material's, and lack a thin layer's confinement, though a monolayer's are those of the lone sheet. A crystal's have r²SCAN's shift from spin–orbit coupling, which nothing else has, and a glass's lie in the tails of its bands. Against 10 measured activation energies of H₂'s reaction with dangling bonds and of the H's loss, with zero-point terms, HSE06 was 0.35 eV off on average (16% of their size). That missed our marks, but beat predicting no change between like cases. The others' mean misses were: HISS 0.36 eV (17%), r²SCAN 0.39 eV (18%). At the Si and Ge of a channel, its barriers counted from H₂ in the gas were on average 0.33 eV too low (21%), and its energies to free an H atom 0.48 eV too high (18%). Some of the measured barriers count from H₂ dissolved in the oxide, which could move that first error by 0.1 eV (6%) either way. Those are all in Si, SiGe, SiC or SiO₂, and no other material's, passivant's or step's energy was checked. r²SCAN's anharmonic X–H stretches were on average 2.6% from 12 measured ones, some of them on free surfaces. That failed our check, as it did no better between like cases than predicting no change. Against 10 measured levels of dangling bonds at Si and SiC under SiO₂, HSE06 was 0.58 eV off on average (28% of the gap). That failed our check, as it did no better between like cases than predicting no change. On Si its +1/0 levels were on average 0.31 eV too low (28%), and its 0/−1 levels 0.13 eV too high (12%). On SiC those of a C adatom over a second-layer C, which may not be the measured centre, were 2.01 eV too high (62%). On the hollow site, which was tried afterwards, its +1/0 level was 0.43 eV too low (13%), and its 0/−1 level 0.92 eV too high (28%). Against 46 measured levels of main-group defects in bulk crystals, placed in the middle of such stacks' channels, HSE06 gave a value for 43, and was 0.13 eV off on average (7% of the gap). That missed our marks, but beat predicting no change between like cases. Against 24 measured levels of transition metals placed likewise, HSE06 was 0.18 eV off on average (13% of the gap). That passed our check. Against 9 measured levels in insulators, which are less surely assigned, HSE06 gave a value for 7, and was 0.54 eV off on average (8% of the insulator's calculated gap), mostly too low. That missed our marks, but beat predicting no change between like cases. Against 36 measured valence offsets at insulators, HSE06 was 0.73 eV off on average (36% of their size), mostly too low. That missed our marks, but beat predicting no change between like cases. HSE06's isotropic hyperfine couplings were a median of 22% from 9 measured ones. That missed our marks, but beat predicting no change between like cases. For Al₂O₃ on GaN(0001), the HSE06 barrier for holes from GaN into amorphous Al₂O₃, at its (0001) face, is 0.65 eV (60%) under the median of 5 laboratories' measurements, which span 1.4 eV. For Al₂O₃ on GaN(0001), the HSE06 barrier for holes from GaN into amorphous Al₂O₃, at its (000-1) face, is 0.56 eV (28%) under one laboratory's measurement. For Al₂O₃ on GaN(0001), the HSE06 barrier for electrons from GaN into amorphous Al₂O₃, at its (0001) face, is 0.40 eV (18%) under one laboratory's measurement. On Al₂O₃ on GaN(0001): The disorder of so small a cell leaves a built-in field of about 0.9 V/nm in the film, in HSE06, which shifts its levels with depth. The Al₂O₃ has partly ordered, following the crystal, with its O in five planes, so it is no true glass, though its band edges are taken as the glass's."], "members": [{"member": "at a depth of 0.4 Å (N124, which was bonded to four Ga)", "note": "At mid-gap HSE06 has the charge +2 when bare, and +3 with the passivant. Bare: In HSE06 these atoms have left their sites in the clean stack, by up to 2.5 Å: in charge 0, −1 and −2, F286. The energies and levels of such a charge include that rearrangement. With the passivant: In HSE06 these atoms have left their sites in the clean stack, by up to 2.3 Å: in charge 0 and −1, F286. The energies and levels of such a charge include that rearrangement.", "r²SCAN": 0.04}, {"member": "at a depth of 4.7 Å (N93, which was bonded to four Ga)", "note": "At mid-gap HSE06 has the charge +2 when bare, and +1 with the passivant.", "HSE06": 0.75, "HISS": 0.69, "r²SCAN": 0.56}, {"member": "at a depth of 6.2 Å (N64, which was bonded to four Ga)", "note": "At mid-gap HSE06 has the charge +2 when bare, and +1 with the passivant.", "HSE06": 0.89, "HISS": 0.81, "r²SCAN": 0.7}]}, {"quantity": "the level +3/+2 with the passivant, in eV over the valence edge of GaN", "methods_and_checks": ["Plane-wave PAW DFT, with waves that fade out about a cutoff of 510 eV and end at 561, the one k-point (¼, ¼, ¼) and 0.01 eV of Gaussian smearing. The meta-GGA r²SCAN and the screened hybrid HSE06 each relaxed all the atoms, at a fixed lattice. The learned potential PET-MAD proposed the forms. Each defect is in its lowest held charge, and a group such as OH is whole unless a note says otherwise. A layer's band edges are calculated apart, in the same functional on a k-mesh, and lined up by the potential at its inner atoms. They are the bulk material's, and lack a thin layer's confinement, though a monolayer's are those of the lone sheet. A crystal's have r²SCAN's shift from spin–orbit coupling, which nothing else has, and a glass's lie in the tails of its bands. Against 10 measured activation energies of H₂'s reaction with dangling bonds and of the H's loss, with zero-point terms, HSE06 was 0.35 eV off on average (16% of their size). That missed our marks, but beat predicting no change between like cases. The others' mean misses were: HISS 0.36 eV (17%), r²SCAN 0.39 eV (18%). At the Si and Ge of a channel, its barriers counted from H₂ in the gas were on average 0.33 eV too low (21%), and its energies to free an H atom 0.48 eV too high (18%). Some of the measured barriers count from H₂ dissolved in the oxide, which could move that first error by 0.1 eV (6%) either way. Those are all in Si, SiGe, SiC or SiO₂, and no other material's, passivant's or step's energy was checked. r²SCAN's anharmonic X–H stretches were on average 2.6% from 12 measured ones, some of them on free surfaces. That failed our check, as it did no better between like cases than predicting no change. Against 10 measured levels of dangling bonds at Si and SiC under SiO₂, HSE06 was 0.58 eV off on average (28% of the gap). That failed our check, as it did no better between like cases than predicting no change. On Si its +1/0 levels were on average 0.31 eV too low (28%), and its 0/−1 levels 0.13 eV too high (12%). On SiC those of a C adatom over a second-layer C, which may not be the measured centre, were 2.01 eV too high (62%). On the hollow site, which was tried afterwards, its +1/0 level was 0.43 eV too low (13%), and its 0/−1 level 0.92 eV too high (28%). Against 46 measured levels of main-group defects in bulk crystals, placed in the middle of such stacks' channels, HSE06 gave a value for 43, and was 0.13 eV off on average (7% of the gap). That missed our marks, but beat predicting no change between like cases. Against 24 measured levels of transition metals placed likewise, HSE06 was 0.18 eV off on average (13% of the gap). That passed our check. Against 9 measured levels in insulators, which are less surely assigned, HSE06 gave a value for 7, and was 0.54 eV off on average (8% of the insulator's calculated gap), mostly too low. That missed our marks, but beat predicting no change between like cases. Against 36 measured valence offsets at insulators, HSE06 was 0.73 eV off on average (36% of their size), mostly too low. That missed our marks, but beat predicting no change between like cases. HSE06's isotropic hyperfine couplings were a median of 22% from 9 measured ones. That missed our marks, but beat predicting no change between like cases. For Al₂O₃ on GaN(0001), the HSE06 barrier for holes from GaN into amorphous Al₂O₃, at its (0001) face, is 0.65 eV (60%) under the median of 5 laboratories' measurements, which span 1.4 eV. For Al₂O₃ on GaN(0001), the HSE06 barrier for holes from GaN into amorphous Al₂O₃, at its (000-1) face, is 0.56 eV (28%) under one laboratory's measurement. For Al₂O₃ on GaN(0001), the HSE06 barrier for electrons from GaN into amorphous Al₂O₃, at its (0001) face, is 0.40 eV (18%) under one laboratory's measurement. On Al₂O₃ on GaN(0001): The disorder of so small a cell leaves a built-in field of about 0.9 V/nm in the film, in HSE06, which shifts its levels with depth. The Al₂O₃ has partly ordered, following the crystal, with its O in five planes, so it is no true glass, though its band edges are taken as the glass's."], "members": [{"member": "at a depth of 0.4 Å (N124, which was bonded to four Ga)", "note": "In HSE06 these two charges are never the lowest together. Bare: In HSE06 these atoms have left their sites in the clean stack, by up to 2.5 Å: in charge 0, −1 and −2, F286. The energies and levels of such a charge include that rearrangement. With the passivant: In HSE06 these atoms have left their sites in the clean stack, by up to 2.3 Å: in charge 0 and −1, F286. The energies and levels of such a charge include that rearrangement.", "HSE06": 2.43, "HISS": 2.93, "TASK": 2.22, "r²SCAN": 1.81}, {"member": "at a depth of 4.7 Å (N93, which was bonded to four Ga)", "note": "In HSE06 these two charges are never the lowest together.", "HSE06": 2.59, "HISS": 3.06, "TASK": 2.37, "r²SCAN": 1.96}, {"member": "at a depth of 6.2 Å (N64, which was bonded to four Ga)", "note": "In HSE06 these two charges are never the lowest together.", "HSE06": 2.53, "HISS": 2.98, "TASK": 2.33, "r²SCAN": 1.92}], "agreement": {"margin": 0.05, "HISS against HSE06": {"on_each_member's_sign": {"agree": 3, "disagree": 0}, "on_each_pair's_order": {"agree": 2, "disagree": 0, "too_close_to_tell": 1}, "mean_difference": 0.473, "mean_absolute_difference_as_percent_of_the_mean_size": 18.8, "mean_absolute_difference_in_changes_between_members_as_percent_of_their_mean_size": 31.2}, "TASK against HSE06": {"on_each_member's_sign": {"agree": 3, "disagree": 0}, "on_each_pair's_order": {"agree": 2, "disagree": 0, "too_close_to_tell": 1}, "mean_difference": -0.21, "mean_absolute_difference_as_percent_of_the_mean_size": 8.3, "mean_absolute_difference_in_changes_between_members_as_percent_of_their_mean_size": 12.5}, "r²SCAN against HSE06": {"on_each_member's_sign": {"agree": 3, "disagree": 0}, "on_each_pair's_order": {"agree": 2, "disagree": 0, "too_close_to_tell": 1}, "mean_difference": -0.62, "mean_absolute_difference_as_percent_of_the_mean_size": 24.6, "mean_absolute_difference_in_changes_between_members_as_percent_of_their_mean_size": 12.5}}}, {"quantity": "the level +3/+1 with the passivant, in eV over the valence edge of GaN", "methods_and_checks": ["Plane-wave PAW DFT, with waves that fade out about a cutoff of 510 eV and end at 561, the one k-point (¼, ¼, ¼) and 0.01 eV of Gaussian smearing. The meta-GGA r²SCAN and the screened hybrid HSE06 each relaxed all the atoms, at a fixed lattice. The learned potential PET-MAD proposed the forms. Each defect is in its lowest held charge, and a group such as OH is whole unless a note says otherwise. A layer's band edges are calculated apart, in the same functional on a k-mesh, and lined up by the potential at its inner atoms. They are the bulk material's, and lack a thin layer's confinement, though a monolayer's are those of the lone sheet. A crystal's have r²SCAN's shift from spin–orbit coupling, which nothing else has, and a glass's lie in the tails of its bands. Against 10 measured activation energies of H₂'s reaction with dangling bonds and of the H's loss, with zero-point terms, HSE06 was 0.35 eV off on average (16% of their size). That missed our marks, but beat predicting no change between like cases. The others' mean misses were: HISS 0.36 eV (17%), r²SCAN 0.39 eV (18%). At the Si and Ge of a channel, its barriers counted from H₂ in the gas were on average 0.33 eV too low (21%), and its energies to free an H atom 0.48 eV too high (18%). Some of the measured barriers count from H₂ dissolved in the oxide, which could move that first error by 0.1 eV (6%) either way. Those are all in Si, SiGe, SiC or SiO₂, and no other material's, passivant's or step's energy was checked. r²SCAN's anharmonic X–H stretches were on average 2.6% from 12 measured ones, some of them on free surfaces. That failed our check, as it did no better between like cases than predicting no change. Against 10 measured levels of dangling bonds at Si and SiC under SiO₂, HSE06 was 0.58 eV off on average (28% of the gap). That failed our check, as it did no better between like cases than predicting no change. On Si its +1/0 levels were on average 0.31 eV too low (28%), and its 0/−1 levels 0.13 eV too high (12%). On SiC those of a C adatom over a second-layer C, which may not be the measured centre, were 2.01 eV too high (62%). On the hollow site, which was tried afterwards, its +1/0 level was 0.43 eV too low (13%), and its 0/−1 level 0.92 eV too high (28%). Against 46 measured levels of main-group defects in bulk crystals, placed in the middle of such stacks' channels, HSE06 gave a value for 43, and was 0.13 eV off on average (7% of the gap). That missed our marks, but beat predicting no change between like cases. Against 24 measured levels of transition metals placed likewise, HSE06 was 0.18 eV off on average (13% of the gap). That passed our check. Against 9 measured levels in insulators, which are less surely assigned, HSE06 gave a value for 7, and was 0.54 eV off on average (8% of the insulator's calculated gap), mostly too low. That missed our marks, but beat predicting no change between like cases. Against 36 measured valence offsets at insulators, HSE06 was 0.73 eV off on average (36% of their size), mostly too low. That missed our marks, but beat predicting no change between like cases. HSE06's isotropic hyperfine couplings were a median of 22% from 9 measured ones. That missed our marks, but beat predicting no change between like cases. For Al₂O₃ on GaN(0001), the HSE06 barrier for holes from GaN into amorphous Al₂O₃, at its (0001) face, is 0.65 eV (60%) under the median of 5 laboratories' measurements, which span 1.4 eV. For Al₂O₃ on GaN(0001), the HSE06 barrier for holes from GaN into amorphous Al₂O₃, at its (000-1) face, is 0.56 eV (28%) under one laboratory's measurement. For Al₂O₃ on GaN(0001), the HSE06 barrier for electrons from GaN into amorphous Al₂O₃, at its (0001) face, is 0.40 eV (18%) under one laboratory's measurement. On Al₂O₃ on GaN(0001): The disorder of so small a cell leaves a built-in field of about 0.9 V/nm in the film, in HSE06, which shifts its levels with depth. The Al₂O₃ has partly ordered, following the crystal, with its O in five planes, so it is no true glass, though its band edges are taken as the glass's."], "members": [{"member": "at a depth of 0.4 Å (N124, which was bonded to four Ga)", "note": "Bare: In HSE06 these atoms have left their sites in the clean stack, by up to 2.5 Å: in charge 0, −1 and −2, F286. The energies and levels of such a charge include that rearrangement. With the passivant: In HSE06 these atoms have left their sites in the clean stack, by up to 2.3 Å: in charge 0 and −1, F286. The energies and levels of such a charge include that rearrangement.", "HSE06": 1.86, "HISS": 2.24, "TASK": 1.44, "r²SCAN": 1.24}, {"member": "at a depth of 4.7 Å (N93, which was bonded to four Ga)", "HSE06": 1.38, "HISS": 1.78, "TASK": 0.89, "r²SCAN": 0.77}, {"member": "at a depth of 6.2 Å (N64, which was bonded to four Ga)", "HSE06": 1.34, "HISS": 1.69, "TASK": 0.89, "r²SCAN": 0.73}], "agreement": {"margin": 0.05, "HISS against HSE06": {"on_each_member's_sign": {"agree": 3, "disagree": 0}, "on_each_pair's_order": {"agree": 2, "disagree": 0, "too_close_to_tell": 1}, "mean_difference": 0.377, "mean_absolute_difference_as_percent_of_the_mean_size": 24.7, "mean_absolute_difference_in_changes_between_members_as_percent_of_their_mean_size": 9.6}, "TASK against HSE06": {"on_each_member's_sign": {"agree": 3, "disagree": 0}, "on_each_pair's_order": {"agree": 2, "disagree": 0, "too_close_to_tell": 1}, "mean_difference": -0.453, "mean_absolute_difference_as_percent_of_the_mean_size": 29.7, "mean_absolute_difference_in_changes_between_members_as_percent_of_their_mean_size": 13.5}, "r²SCAN against HSE06": {"on_each_member's_sign": {"agree": 3, "disagree": 0}, "on_each_pair's_order": {"agree": 2, "disagree": 0, "too_close_to_tell": 1}, "mean_difference": -0.613, "mean_absolute_difference_as_percent_of_the_mean_size": 40.2, "mean_absolute_difference_in_changes_between_members_as_percent_of_their_mean_size": 1.9}}}, {"quantity": "the level +2/+1 with the passivant, in eV over the valence edge of GaN", "methods_and_checks": ["Plane-wave PAW DFT, with waves that fade out about a cutoff of 510 eV and end at 561, the one k-point (¼, ¼, ¼) and 0.01 eV of Gaussian smearing. The meta-GGA r²SCAN and the screened hybrid HSE06 each relaxed all the atoms, at a fixed lattice. The learned potential PET-MAD proposed the forms. Each defect is in its lowest held charge, and a group such as OH is whole unless a note says otherwise. A layer's band edges are calculated apart, in the same functional on a k-mesh, and lined up by the potential at its inner atoms. They are the bulk material's, and lack a thin layer's confinement, though a monolayer's are those of the lone sheet. A crystal's have r²SCAN's shift from spin–orbit coupling, which nothing else has, and a glass's lie in the tails of its bands. Against 10 measured activation energies of H₂'s reaction with dangling bonds and of the H's loss, with zero-point terms, HSE06 was 0.35 eV off on average (16% of their size). That missed our marks, but beat predicting no change between like cases. The others' mean misses were: HISS 0.36 eV (17%), r²SCAN 0.39 eV (18%). At the Si and Ge of a channel, its barriers counted from H₂ in the gas were on average 0.33 eV too low (21%), and its energies to free an H atom 0.48 eV too high (18%). Some of the measured barriers count from H₂ dissolved in the oxide, which could move that first error by 0.1 eV (6%) either way. Those are all in Si, SiGe, SiC or SiO₂, and no other material's, passivant's or step's energy was checked. r²SCAN's anharmonic X–H stretches were on average 2.6% from 12 measured ones, some of them on free surfaces. That failed our check, as it did no better between like cases than predicting no change. Against 10 measured levels of dangling bonds at Si and SiC under SiO₂, HSE06 was 0.58 eV off on average (28% of the gap). That failed our check, as it did no better between like cases than predicting no change. On Si its +1/0 levels were on average 0.31 eV too low (28%), and its 0/−1 levels 0.13 eV too high (12%). On SiC those of a C adatom over a second-layer C, which may not be the measured centre, were 2.01 eV too high (62%). On the hollow site, which was tried afterwards, its +1/0 level was 0.43 eV too low (13%), and its 0/−1 level 0.92 eV too high (28%). Against 46 measured levels of main-group defects in bulk crystals, placed in the middle of such stacks' channels, HSE06 gave a value for 43, and was 0.13 eV off on average (7% of the gap). That missed our marks, but beat predicting no change between like cases. Against 24 measured levels of transition metals placed likewise, HSE06 was 0.18 eV off on average (13% of the gap). That passed our check. Against 9 measured levels in insulators, which are less surely assigned, HSE06 gave a value for 7, and was 0.54 eV off on average (8% of the insulator's calculated gap), mostly too low. That missed our marks, but beat predicting no change between like cases. Against 36 measured valence offsets at insulators, HSE06 was 0.73 eV off on average (36% of their size), mostly too low. That missed our marks, but beat predicting no change between like cases. HSE06's isotropic hyperfine couplings were a median of 22% from 9 measured ones. That missed our marks, but beat predicting no change between like cases. For Al₂O₃ on GaN(0001), the HSE06 barrier for holes from GaN into amorphous Al₂O₃, at its (0001) face, is 0.65 eV (60%) under the median of 5 laboratories' measurements, which span 1.4 eV. For Al₂O₃ on GaN(0001), the HSE06 barrier for holes from GaN into amorphous Al₂O₃, at its (000-1) face, is 0.56 eV (28%) under one laboratory's measurement. For Al₂O₃ on GaN(0001), the HSE06 barrier for electrons from GaN into amorphous Al₂O₃, at its (0001) face, is 0.40 eV (18%) under one laboratory's measurement. On Al₂O₃ on GaN(0001): The disorder of so small a cell leaves a built-in field of about 0.9 V/nm in the film, in HSE06, which shifts its levels with depth. The Al₂O₃ has partly ordered, following the crystal, with its O in five planes, so it is no true glass, though its band edges are taken as the glass's."], "members": [{"member": "at a depth of 0.4 Å (N124, which was bonded to four Ga)", "note": "In HSE06 these two charges are never the lowest together. Bare: In HSE06 these atoms have left their sites in the clean stack, by up to 2.5 Å: in charge 0, −1 and −2, F286. The energies and levels of such a charge include that rearrangement. With the passivant: In HSE06 these atoms have left their sites in the clean stack, by up to 2.3 Å: in charge 0 and −1, F286. The energies and levels of such a charge include that rearrangement.", "HSE06": 1.3, "HISS": 1.56, "TASK": 0.67, "r²SCAN": 0.67}, {"member": "at a depth of 4.7 Å (N93, which was bonded to four Ga)", "note": "In HSE06 these two charges are never the lowest together.", "HSE06": 0.18, "HISS": 0.51, "TASK": -0.58, "r²SCAN": -0.43}, {"member": "at a depth of 6.2 Å (N64, which was bonded to four Ga)", "note": "In HSE06 these two charges are never the lowest together.", "HSE06": 0.15, "HISS": 0.41, "TASK": -0.56, "r²SCAN": -0.46}], "agreement": {"margin": 0.05, "HISS against HSE06": {"on_each_member's_sign": {"agree": 3, "disagree": 0}, "on_each_pair's_order": {"agree": 2, "disagree": 0, "too_close_to_tell": 1}, "mean_difference": 0.283, "mean_absolute_difference_as_percent_of_the_mean_size": 52.1, "mean_absolute_difference_in_changes_between_members_as_percent_of_their_mean_size": 6.1}, "TASK against HSE06": {"on_each_member's_sign": {"agree": 1, "disagree": 2}, "on_each_pair's_order": {"agree": 2, "disagree": 0, "too_close_to_tell": 1}, "mean_difference": -0.7, "mean_absolute_difference_as_percent_of_the_mean_size": 128.8, "mean_absolute_difference_in_changes_between_members_as_percent_of_their_mean_size": 11.3}, "r²SCAN against HSE06": {"on_each_member's_sign": {"agree": 1, "disagree": 2}, "on_each_pair's_order": {"agree": 2, "disagree": 0, "too_close_to_tell": 1}, "mean_difference": -0.617, "mean_absolute_difference_as_percent_of_the_mean_size": 113.5, "mean_absolute_difference_in_changes_between_members_as_percent_of_their_mean_size": 1.7}}}]}